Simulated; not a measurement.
{"formula": "Ba3Sr4Ca", "space_group": "Immm", "property": "magnetic moments under pressure", "method": {"name": "r²SCAN, from cells of slightly less and more volume with the shape and atoms relaxed, at 0 K", "program": "dft", "known_error": "In our tests of r²SCAN on three strongly magnetic metals, the net moment's fall with pressure was within 12% of the measured one in two of them, but three times too small in YFe₂, and in 29 crystals whose d ln m/d ln V was 1 or more, another meta-GGA found no magnetic order in half, and typically differed by a factor of two in the rest."}, "caution": "Some of these results are doubtful; see the notes after them.", "values": {"log_moment_slope_with_log_volume": null, "hydrostatic_bulk_modulus_GPa": 11.2}, "structure": {"cell": {"a": 4.885, "b": 6.902, "c": 27.792}, "sites": [["Ba", "2a", 0, 0, 0], ["Ba", "4j", 0.5, 0, 0.3787], ["Sr", "4i", 0, 0, 0.2508], ["Sr", "4j", 0.5, 0, 0.128], ["Ca", "2c", 0.5, 0.5, 0]], "relaxed_in": "r²SCAN", "starting_structure": "a calculated one from the Alexandria database"}, "ground_state": {"method": "r²SCAN", "program": "dft", "energy_above_hull_meV_per_atom": 6, "magnetic_order": "ferromagnetic", "kind_of_order_is_decided_in_this_method": false}, "notes_on_the_results": {"notes": ["With 2% less and more volume (steps of 0.02 in ln V), and the shape and atoms relaxed, in the same magnetic order, the pressure changes by +0.23 and −0.22 GPa, which is a bulk modulus of 11.2 GPa. Each 1% of volume changes a by 0.25%, b by 0.38% and c by 0.36%.", "The integral of the spin density's size, which is 0.52 μB per atom, changes by +0.02% when squeezed and by +0.01% when stretched, but some spins turn over, so no slope is given.", "Its elastic constants didn't settle whether the structure is mechanically stable, and these results are for it with its symmetry kept.", "The remaining notes are on the crystal's structure and ground state.", "The magnetic order is undecided, since no order with opposed spins was tried. DFT often gives a metal weak moments that the real one lacks, so this one's may not be real."]}, "run_times": {"this_property": ["r²SCAN relaxation in a fixed cell, 6 runs (8 atoms, 240 k-points, spin-polarised): from 47 s (1 step) to 2.0 min (3 steps) on 16 vCPUs (Intel Xeon), summing to 8.8 min."]}}